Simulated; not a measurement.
{"step": "CCHC(C)CH(C)O* → CCHC(C)CHC* + O*", "face": "Ru(10-11)", "about": "Part of a network of reactions for the thermal atomic layer deposition of Ru on itself. The slab was cut from the crystal at rev-vdW-DF2's lattice (a = 2.711, c = 4.276 Å), and is 6.5 Å thick, with its lowest 50% of atoms held. In rev-vdW-DF2 its surface energy is 10% above that of the lowest face that was tried, (0001). In rev-vdW-DF2's tests of this slab with Cl, CO and an adatom, a finer k-mesh than the energies' moved an energy of adsorption by up to 0.02 eV (1.0%), a wider cell (where the site was the same) by 0.008 eV (0.4%), and more held layers by 0.09 eV (4.8%), where the percentages are of those energies' mean size.", "method": "Plane-wave PAW DFT in our DFT code. rev-vdW-DF2 made the structures and vibrations, from starts that learned potentials proposed, and r²SCAN+rVV10, optB88-vdW and RPBE are single points on those structures. optB88-vdW is close kin to rev-vdW-DF2, so their agreement shows little, and RPBE has no dispersion, so it binds large fragments too weakly. A star marks what is adsorbed. Each fragment is alone in its cell on a clean face, where a film that grows is crowded and rough. Energies are electronic, with no zero-point energy unless they say so. The slab is Ru56, with its lowest 28 atoms held, in a cell of 0.93 nm² by 22.5 Å, with a dipole correction. Its k-mesh is 2×2 shifted for structures and 3×3 for energies, which are extrapolated from a Gaussian smearing of 0.2 eV. Each energy had a search for lower electronic states. rev-vdW-DF2's also tested for a magnet, and the other methods have spin only where it found one. Wavenumbers are with the slab held still, so by the reduced mass the stretch of a bond to one of its atoms is too low, by up to about half where that atom is much the lighter. Reactants and products are each at their lowest found, and apart, from runs that aren't among those timed here. Atoms count as bonded within 1.22 times the sum of their covalent radii plus 0.1 Å, and hollows of different stacking aren't told apart.", "search": "The learned potential PET-MAD began 18 scans and 40 guesses with the bonds half made, and refined the lowest, which it also tried at 24 other places. Another learned potential climbed from 32 copies of the lowest tops. DFT tried 2 of the lowest paths, and a lower one may exist. Moves between sites and conformers are taken to be faster than the step. One calculator jumped between all these structures, which is the likely cause of any warning on its trajectory's energy.", "known_errors": ["Against 15 barriers of small molecules on Ru, Rh, Ir and NiAl, derived from measurements (three are those of functionals that match molecular beams, one of them RPBE), the mean absolute error was 0.41 eV (46% of the mean size) in rev-vdW-DF2, 0.50 (55%) in r²SCAN+rVV10, 0.35 (39%) in optB88-vdW and 0.16 (18%) in RPBE. On average rev-vdW-DF2 put the 7 from the gas 0.56 eV (77%) too low, the 5 splittings on the surface 0.29 eV (31%) too low and the 3 recombinations 0.28 eV (22%) too high. In rev-vdW-DF2, 29 differences between them of over 0.2 eV (0.87 on average) were 58% off, and 86% had the right sign. So rev-vdW-DF2 missed our pass mark (0.2 eV and 25%, with differences under 50% off and 85% right in sign). RPBE met it. Trends between faces are barely tested. No measured case had a halogen, a precursor or a large ligand, or was on Mo or a silicide.", "A random 162 steps were searched again on PET-MAD alone, about three times as hard and from another seed. In rev-vdW-DF2 its top was over 0.1 eV lower (about 14% of a typical barrier) in 24, and that much higher in 11. Only 10 of the lower ones were converged saddles that lead to the products, and those were at most 0.5 eV lower.", "As a test of the program alone, VASP made r²SCAN+rVV10 single points on the same structures for 1099 steps of smaller fragments without spin. Its barriers differed from our DFT code's by a mean 0.004 eV (0.6% of their mean size), and by at most 0.03."], "outcome": "The top is a saddle that was converged on DFT's forces, with a negative curvature along its mode. DFT relaxations from its two sides gave the structures before and after it. Those could stop at 0.05 eV/Å, so either may be a shelf and no true minimum.", "top_above_the_reactants_eV": {"rev-vdW-DF2": 0.24, "r²SCAN+rVV10": 0.3, "optB88-vdW": 0.22, "RPBE": 0.25, "range": "0.08 eV, 32% of their mean size (0.08 eV without RPBE)"}, "reaction_energy_eV": {"rev-vdW-DF2": -1.68, "r²SCAN+rVV10": -1.8, "optB88-vdW": -1.68, "RPBE": -1.71, "range": "0.12 eV, 7% of their mean size (0.12 eV without RPBE)", "signs": "agree"}, "rates": {"about": "By transition-state theory, at kT/h over the highest in free energy of the top and the two sides, with no tunnelling, diffusion or count of equivalent paths. Where two fragments meet, a constant is per site, and is to be multiplied by both coverages. The adsorbate's atoms vibrate harmonically on a rigid slab, with imaginary modes and those under 50 cm⁻¹ raised to that, which understates the entropy of what is loosely bound.", "°C": [200, 300, 400], "forward": {"rev-vdW-DF2_zero_point_change_to_the_top_eV": -0.04, "rev-vdW-DF2_prefactor_over_the_top_at_300_°C_per_s": "9.2e+12", "log10_rate_constant_per_s": {"rev-vdW-DF2": [10.8, 11.2, 11.5], "r²SCAN+rVV10": [10.2, 10.7, 11.1], "optB88-vdW": [11.0, 11.4, 11.7], "RPBE": [10.7, 11.2, 11.5], "range": [0.8, 0.7, 0.6], "range_without_RPBE": [0.8, 0.7, 0.6]}}, "backward": {"rev-vdW-DF2_zero_point_change_to_the_top_eV": -0.03, "rev-vdW-DF2_prefactor_over_the_top_at_300_°C_per_s": "6.1e+12", "log10_rate_constant_per_s": {"rev-vdW-DF2": [-7.4, -3.8, -1.4], "r²SCAN+rVV10": [-9.3, -5.4, -2.7], "optB88-vdW": [-7.2, -3.7, -1.2], "RPBE": [-7.8, -4.2, -1.7], "range": [2.1, 1.7, 1.5], "range_without_RPBE": [2.1, 1.7, 1.5]}}}, "in_rev-vdW-DF2": {"apart": {"CCHC(C)CH(C)O*": "C to 3 Ru; C to 1 Ru (×2); C to 4 Ru (×2); O to 2 Ru", "CCHC(C)CHC*": "C to 3 Ru; C to 1 Ru (×3); C to 4 Ru (×2)", "O*": "O to 3 Ru"}, "along_the_path": {"before": {"eV_against_the_top_on_the_structures_mesh": -0.24, "parting_C6–O9_Å": 1.49, "bonded": "C to 3 Ru; C to 1 Ru (×2); C to 4 Ru (×2); O to 2 Ru"}, "top": {"eV_against_the_top_on_the_structures_mesh": 0.0, "parting_C6–O9_Å": 1.86, "bonded": "C to 3 Ru; C to 1 Ru (×2); C to 4 Ru (×2); O to 2 Ru"}, "after": {"eV_against_the_top_on_the_structures_mesh": -1.77, "parting_C6–O9_Å": 2.91, "bonded": "C to 3 Ru; C to 1 Ru (×3); C to 4 Ru (×2); O to 3 Ru"}}, "at_the_top": {"bonds_to_the_slab_Å": {"C1–Ru(s)": [2.0, 2.06, 2.08], "C2–Ru(s)": [2.3], "C4–Ru(s)": [2.21], "C5–Ru(s)": [2.12, 2.12, 2.16, 2.21], "C8–Ru(s)": [2.08, 2.12, 2.17, 2.27], "O9–Ru(s)": [1.98, 2.15]}, "own_bonds_Å": {"C1–C2": 1.44, "C2–H3": 1.1, "C2–C4": 1.49, "C4–C5": 1.48, "C4–C6": 1.5, "C6–H7": 1.1, "C6–C8": 1.49}, "bader_charge_e": -2.16, "bader_charges_e": {"C1": -0.48, "C2": -0.07, "H3": 0.07, "C4": -0.07, "C5": -0.52, "C6": 0.16, "H7": 0.09, "C8": -0.53, "O9": -0.79}, "work_function_eV": {"clean": 5.2, "with_it": 4.86}, "d_band_centre_of_the_bonded_atoms_when_clean_eV": -1.38, "largest_move_of_a_slab_atom_Å": 0.15, "wavenumbers_cm-1": "453i 230 250 302 315 369 382 427 443 468 497 536 545 562 591 669 777 836 973 1008 1079 1104 1127 1219 1274 2998 3036", "structure_Å": "C1 0.00 0.00 1.29; C2 -0.14 -1.22 2.04; H3 0.50 -1.48 2.89; C4 -1.37 -2.00 1.74; C5 -2.36 -1.33 0.88; C6 -1.61 -3.46 2.01; H7 -1.59 -3.88 3.02; C8 -2.50 -3.98 0.93; O9 -0.15 -4.52 1.54; Ru(s) -1.24 0.10 -0.28; Ru(s) 0.97 1.41 0.14; Ru(s) 1.04 -1.33 0.07; Ru(s) -1.24 -2.62 -0.37; Ru(s) -3.87 0.06 0.05; Ru(s) -3.82 -2.63 0.07; Ru(s) -1.20 -5.32 -0.17; Ru(s) -3.87 -5.36 0.09; Ru(s) 1.04 -3.98 0.06"}}, "run_times": ["a search for a fragment's poses with the learned potential PET-MAD (65 atoms): 413 s on 16 vCPUs (Intel Xeon).", "a search for a step's saddles with the learned potential PET-MAD (65 atoms): 231 s on 16 vCPUs (AMD EPYC).", "rev-vdW-DF2 search for a saddle and its ends in our DFT code, with the learned potential PET-MAD choosing the steps (65 atoms): 334 s on 16 vCPUs (AMD EPYC).", "rev-vdW-DF2 relaxation of a slab in our DFT code (56 atoms): 27 s on 16 vCPUs (AMD EPYC).", "rev-vdW-DF2 single point on a slab in our DFT code, with a search for lower electronic states, 3 runs (56 to 65 atoms): 19 to 225 s each on 16 vCPUs (AMD EPYC).", "r²SCAN+rVV10 single point on a slab in our DFT code, with a search for lower electronic states, 2 runs (56 to 65 atoms): 134 to 145 s each on 16 vCPUs (AMD EPYC).", "optB88-vdW single point on a slab in our DFT code, with a search for lower electronic states, 2 runs (56 to 65 atoms): 45 to 59 s each on 16 vCPUs (AMD EPYC, Intel Xeon).", "RPBE single point on a slab in our DFT code, with a search for lower electronic states, 2 runs (56 to 65 atoms): 50 to 65 s each on 16 vCPUs (Intel Xeon).", "searches for saddles and their ends with a learned potential, and not DFT (65 atoms): 15 s on one shared H100.", "rev-vdW-DF2 force constants of an adsorbate by finite differences in our DFT code, 2 runs (65 atoms): 269 to 365 s each on 16 vCPUs (AMD EPYC)."]}